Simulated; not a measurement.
{"formula": "Sc3MoB7", "space_group": "Cmcm", "property": "electric field gradients and quadrupole couplings", "method": {"name": "r²SCAN", "program": "dft", "known_error": "In our tests on 74 crystals, 83 quadrupole couplings of various elements lay typically 10% from the measured ones, and within 25% four times in five, though small ones can be far off."}, "notes": ["The gradients are for atoms at rest. Vzz is the tensor's principal value of largest size. A coupling is the size of eQVzz/h, for the isotope's tabulated quadrupole moment Q (Stone, IAEA, INDC(NDS)-0833, 2021). A site's number counts its element's sites in the structure's order."], "caution": "Some of these results are doubtful; see the notes after them.", "structure": {"cell": {"a": 3.309, "b": 15.108, "c": 9.159}, "sites": [["Sc", "4c", 0, 0.2453, 0.25], ["Sc", "8f", 0, 0.1075, 0.5566], ["Mo", "4c", 0, 0.051, 0.25], ["B", "4c", 0, 0.444, 0.25], ["B", "8f", 0, 0.2714, 0.5329], ["B", "8f", 0, 0.3639, 0.6469], ["B", "8f", 0, 0.484, 0.5901]], "relaxed_in": "r²SCAN", "starting_structure": "a calculated one from the Alexandria database"}, "values": {"sites": {"Sc1": {"Vzz_1e21_V_per_m2": -0.7, "asymmetry": 0.91, "isotope": "45Sc", "quadrupole_coupling_size_MHz": 3.72, "highest_NQR_line_MHz": 0.726}, "Sc2": {"Vzz_1e21_V_per_m2": -1.23, "asymmetry": 0.65, "isotope": "45Sc", "quadrupole_coupling_size_MHz": 6.52, "highest_NQR_line_MHz": 1.33}, "Mo": {"Vzz_1e21_V_per_m2": 12.9, "asymmetry": 0.34, "isotope": "95Mo", "quadrupole_coupling_size_MHz": 6.85, "highest_NQR_line_MHz": 2.01}, "B1": {"Vzz_1e21_V_per_m2": 0.16, "asymmetry": 0.78, "Vzz_axis": "along c", "isotope": "11B", "quadrupole_coupling_size_MHz": 0.153, "highest_NQR_line_MHz": 0.084}, "B2": {"Vzz_1e21_V_per_m2": -0.45, "asymmetry": 0.11, "Vzz_axis": "towards a neighbouring B", "isotope": "11B", "quadrupole_coupling_size_MHz": 0.446, "highest_NQR_line_MHz": 0.223}, "B3": {"Vzz_1e21_V_per_m2": -0.68, "asymmetry": 0.94, "Vzz_axis": "towards a neighbouring B", "isotope": "11B", "quadrupole_coupling_size_MHz": 0.666, "highest_NQR_line_MHz": 0.379}, "B4": {"Vzz_1e21_V_per_m2": -0.6, "asymmetry": 0.87, "Vzz_axis": "towards a neighbouring B", "isotope": "11B", "quadrupole_coupling_size_MHz": 0.585, "highest_NQR_line_MHz": 0.327}}}, "ground_state": {"method": "r²SCAN", "program": "dft", "energy_above_hull_meV_per_atom": 70, "magnetic_order": "none"}, "notes_on_the_results": {"notes": ["By Löwdin's projections, B2's p orbital along the axis of Vzz holds 0.88 electrons, and the two across it 0.90 each on average; B3's p orbital along the axis of Vzz holds 0.89 electrons, and the two across it 0.86 each on average; B4's p orbital along the axis of Vzz holds 0.89 electrons, and the two across it 0.87 each on average. These counts move charge from anions to cations, so they compare only between sites with like neighbours, and to about 0.03 electron. In our tests an imbalance of under 0.2 electron followed the gradient poorly.", "At Sc1, Sc2 and Mo, a coarser mesh of k-points may change the gradient by up to a quarter, or by 0.04 × 10²¹ V/m² where it is small.", "Where the asymmetry is near 1, Vzz's sign and axis say little.", "The remaining notes are on the crystal's structure and ground state.", "The ground state's bands, in r²SCAN, touch or overlap only slightly, and that functional can close a real gap."]}, "run_times": {"this_property": ["r²SCAN single point with electric field gradients, 2 runs (22 atoms): 12 s (450 k-points) and 18 s (900 k-points) on 16 vCPUs (AMD EPYC).", "r²SCAN single point (22 atoms, 450 k-points): 20 s on 16 vCPUs (AMD EPYC).", "Together these used 13 vCPU-minutes."]}}